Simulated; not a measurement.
{"formula": "Ni4IrZn3", "space_group": "Pmma", "property": "Mössbauer parameters", "of": {"nucleus": "193Ir"}, "method": {"name": "r²SCAN", "program": "dft", "known_error": "These runs use's own PAW data, which differ from the ground state's."}, "notes": ["Spin–orbit coupling is left out, which can move the gradients at and beside Ir. In our tests it moved some heavy elements' by next to nothing, and Bi's in Bi₂Se₃ by over half."], "values": {"sites": {"Ir": {"isomer_shift_mm_per_s": 0.59, "quadrupole_splitting_mm_per_s": 0.88, "Vzz_1e21_V_per_m2": 5.63, "asymmetry": 0.28, "Vzz_axis": "at 39° to its shortest bond (to Ni)"}}}, "structure": {"cell": {"a": 8.379, "b": 5.204, "c": 4.356}, "sites": [["Ni", "4g", 0, 0.2496, 0], ["Ni", "4k", 0.25, 0.2479, 0.3549], ["Ir", "2c", 0, 0, 0.5], ["Zn", "2d", 0, 0.5, 0.5], ["Zn", "2e", 0.25, 0, 0.8621], ["Zn", "2f", 0.25, 0.5, 0.873]], "relaxed_in": "r²SCAN", "starting_structure": "a calculated one from the Alexandria database"}, "ground_state": {"method": "r²SCAN", "program": "dft", "energy_above_hull_meV_per_atom": 46, "magnetic_order": "none"}, "notes_on_the_results": {"notes": ["The parameters are for atoms at rest. Velocities are for the γ ray of 73 keV. The splitting has the sign of eQVzz, for the ground level's tabulated quadrupole moment Q of +751 mb (Stone, IAEA, INDC(NDS)-0833, 2021).", "By Löwdin's projections in the DFT code, Ir's d orbitals hold 8.26 electrons, and dxy + dx²−y² − (dxz + dyz)/2 − dz² is +0.02, with z along the axis of Vzz. These counts move charge from anions to cations, so they compare only between sites with like neighbours, and to about 0.03 electron. A positive imbalance makes Vzz more positive, but uneven p orbitals, which aren't counted, often outweigh it.", "The isomer shift is against Ir metal, from the density at the nucleus by a straight line that is fitted to the measured shifts of 7 sites. So few sites make the known error itself unsure, and five of them are complex ions, which we calculated in salts of our own choice."]}, "run_times": {"this_property": ["r²SCAN single point with electric field gradients (16 atoms, 990 k-points): 5.5 min on 4 vCPUs (Intel Xeon).", "r²SCAN single point with electric field gradients on a coarser k-mesh as a check (16 atoms, 448 k-points): 48 s on 4 vCPUs (Intel Xeon).", "r²SCAN single point (16 atoms, 448 k-points): 28 s on 16 vCPUs (Intel Xeon).", "Together these used 33 vCPU-minutes."]}}